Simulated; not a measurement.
{"formula": "Cs2RbCa2F7", "space_group": "I4/mmm", "property": "relaxed structure and formation energy", "method": {"name": "r²SCAN", "program": "dft", "known_error": "On oxides and halides in our tests, it missed measured formation enthalpies by 0.07 eV per atom and volumes by 1% on average. Its competing phases and elements may have used any of our builds. Put on one zero, their energies agreed within 0.13 meV per atom in nine of ten, but about one magnetic run in fifty ended in another state."}, "notes": ["A learned potential took the relaxation's first steps, and DFT finished it. No distortion of lower symmetry was looked for, except any that an order of spins or orbitals brings, so the crystal may be unstable against one.", "The hull is built from a list of measured and predicted phases of these elements, in the same method. Most of those were relaxed by a learned potential and then loosely by DFT, which in a few left the potential's cell as it was.", "A label such as F1 counts that element's sites, in the structure's order.", "The formation energy is relative to bcc Cs, bcc Rb, fcc Ca and F₂ molecules.", "Our list of phases has no other structure of this formula, so none was compared.", "The gap of a halide in r²SCAN is typically 25 to 35% too narrow, by our tests."], "values": {"formation_energy_eV_per_atom": -3.588, "energy_above_hull_meV_per_atom": 7, "cohesive_energy_eV_per_atom": 4.62, "band_gap_eV": 7.13, "gap_is_direct": false, "least_direct_gap_eV": 7.23, "density_g_per_cm3": 3.95, "volume_Å3_per_atom": 19.78, "magnetic_order": "none", "dimensions_of_bonding": 3, "is_polar": false, "nearest_neighbours_Å": {"Ca–F": 2.23, "Cs–F": 2.97, "Rb–F": 3.12}, "neighbours": {"Cs": "9 F (1 at 2.97 and 8 at 3.16 Å)", "Rb": "12 F (8 at 3.12 and 4 at 3.16 Å) [RbF₁₂ cuboctahedron]", "Ca": "6 F (1 at 2.23, 4 at 2.24 and 1 at 2.25 Å) [CaF₆ octahedron]", "F1": "2 Ca at 2.23 Å (180° apart) and 4 Rb at 3.16 Å", "F2": "1 Ca at 2.25 Å and 5 Cs (1 at 2.97 and 4 at 3.16 Å)", "F3": "2 Ca at 2.24 Å (178° apart), 2 Rb at 3.12 Å and 2 Cs at 3.16 Å"}, "shortest_distances_of_other_pairs_Å": {"Cs–Ca": 3.85, "Rb–Ca": 3.87}, "lowest_mixture_of_other_formulas": [{"formula": "CsCaF3", "space_group": "Pm-3m", "share_of_atoms": 0.833, "formation_energy_eV_per_atom": -3.74, "structure_is_from": "the Materials Project"}, {"formula": "RbF", "space_group": "Fm-3m", "share_of_atoms": 0.167, "formation_energy_eV_per_atom": -2.87, "structure_is_from": "the Materials Project"}], "energy_above_that_mixture_meV_per_atom": 7}, "structure": {"cell": {"a": 4.473, "c": 23.731}, "sites": [["Cs", "4e", 0, 0, 0.1862], ["Rb", "2a", 0, 0, 0], ["Ca", "4e", 0, 0, 0.4061], ["F", "2b", 0, 0, 0.5], ["F", "4e", 0, 0, 0.3114], ["F", "8g", 0, 0.5, 0.092]], "relaxed_in": "r²SCAN", "before_relaxation": {"source": "a calculated one from the Alexandria database", "space_group": "I4/mmm", "cell": {"a": 4.535, "c": 24.079}, "sites": [["Cs", "4e", 0, 0, 0.1859], ["Rb", "2a", 0, 0, 0], ["Ca", "4e", 0, 0, 0.4065], ["F", "2b", 0, 0, 0.5], ["F", "4e", 0, 0, 0.311], ["F", "8g", 0, 0.5, 0.0931]]}}, "notes_on_the_results": {"notes": ["Through its 6 F, Ca shares corners with 5 Ca (Ca–F–Ca 178 to 180°). That count leaves out Cs and Rb.", "No moments survive from a start with parallel spins.", "The band gap is indirect, from the zone-boundary point k = (0.5, 0.5, 0) to Γ. The least direct gap lies at Γ. Here k is in the reciprocal axes of the conventional cell."]}, "run_times": {"relaxation_and_ground_state": ["The learned potential PET-MAD, first guess at the structure, which DFT may not use (12 atoms): 18 s on 4 vCPUs (AMD EPYC).", "r²SCAN single point, 2 runs (12 atoms): 10 s (49 k-points, spin-polarised) and 16 s (243 k-points) on 4 vCPUs (Intel Xeon).", "r²SCAN relaxation (12 atoms, 49 k-points, 4 steps): 19 s on 4 vCPUs (Intel Xeon).", "r²SCAN single point with band energies, 2 runs (12 atoms, 49 k-points): 20 s (bands at 50 k-points) and 21 s (bands at 17 k-points) on 4 vCPUs (Intel Xeon).", "Together these used 6.9 vCPU-minutes."]}}